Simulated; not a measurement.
{"formula": "HfMn2Pd8", "space_group": "C2/m", "property": "orbital make-up of the electronic states", "method": {"name": "r²SCAN, with Löwdin's projections of the states", "program": "our DFT code", "known_error": "In our tests on 61 crystals, our DFT code and VASP agreed within 0.05 eV on a centre and 1 point on a share nine times in ten, but another choice of orbitals often changes a share by 10 to 60% of itself, and typically moves a centre by 0.1 eV, or by 0.3 for an early metal's d and 0.7 for a metal's p."}, "notes": ["Our DFT code projects the states on free atoms' orbitals, made orthogonal by Löwdin's method, and our own script averages over energy, so counts and shares are approximate.", "A shell's centre is the mean energy of the middle 80% of its filled states, over all its element's atoms, and its marks are the means around their 10% and 90% points. Its count includes its share of the bonds, so a formally empty shell has one too.", "Energies are from the Fermi level, and states are counted down to −12 eV, or −17 for Hf 5d. A shell may have gaps between its marks, so its centre is a mean and needn't be a level. Weight in a distant band can pull a mark far out, and the centre too.", "Densities of states are of both spins, and are converged to about 5%, except beside narrow peaks and in dips. Those at the Fermi level are averaged over about 0.1 eV, so beside a steep edge they take in its tail.", "The rest of the states lies in shells that aren't named, such as most elements' outer s, or in no orbital, as between the atoms. Most metals' empty p shells aren't projected on, so their neighbours' counts and shares take in part of that weight.", "These states are calculated without spin–orbit coupling, which would split Hf 5d.", "The remaining notes are on the crystal's structure and ground state.", "r²SCAN can give a metal moments that are too large, or that the real one lacks, and can choose the wrong order."], "values": {"filled_shells": {"Hf 5d": {"electrons_per_atom": 2.7, "centre_eV": -3.35, "lower_mark_eV": -5.2, "upper_mark_eV": -0.8}, "Mn 3d": {"electrons_per_atom": 5.4, "centre_eV": -3.32, "lower_mark_eV": -4.9, "upper_mark_eV": -1.5}, "Pd 4d": {"electrons_per_atom": 9.4, "centre_eV": -3.0, "lower_mark_eV": -4.9, "upper_mark_eV": -1.1}}, "states_at_the_fermi_level_per_eV_per_atom": 0.44, "mean_states_per_eV_per_atom_in_ranges_from_the_fermi_level": {"−1.5 to 0 eV": 0.92, "−0.3 to 0 eV": 0.36, "0 to 0.3 eV": 0.46, "0 to 1.5 eV": 0.42}, "shares_at_the_fermi_level_percent": {"Pd 4d": 41, "Hf 5d": 14, "Mn 3d": 10, "the rest": 36}, "states_at_the_fermi_level_per_eV_per_atom_of_its_element": {"Hf 5d": 0.66, "Mn 3d": 0.23, "Pd 4d": 0.25}}, "structure": {"cell": {"a": 14.096, "b": 3.994, "c": 6.226, "beta": 106.29}, "sites": [["Hf", "2a", 0, 0, 0], ["Mn", "4i", 0.2752, 0, 0.354], ["Pd", "4i", 0.0962, 0, 0.4577], ["Pd", "4i", 0.1817, 0, 0.9173], ["Pd", "4i", 0.3602, 0, 0.8109], ["Pd", "4i", 0.4557, 0, 0.2736]], "relaxed_in": "r²SCAN", "starting_structure": "a calculated one from the Alexandria database"}, "ground_state": {"method": "r²SCAN", "program": "our DFT code", "energy_above_hull_meV_per_atom": 47, "magnetic_order": "antiferromagnetic"}, "notes_on_the_results": {"notes": ["Within 1.5 eV of the Fermi level the density of states, per eV and atom and averaged over about 0.1 eV, is highest (1.66) at the lower end of that range. Within 1.5 eV of the Fermi level it is lowest (0.34) at +1.35 eV."]}, "run_times": {"this_property": ["Our DFT code, r²SCAN single point with density of states (22 atoms, 162 k-points, 935-point k-mesh for the density of states, spin-polarised): 4.2 min on 16 vCPUs (AMD EPYC)."]}}